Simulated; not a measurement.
{"material": "amorphous Y₀.₆Mg₀.₄O₁.₃ on 4H-SiC", "family": "amorphous insulators on GaN and silicon carbide", "design": {"channel": "4H-SiC", "host": "Y", "guest": "Mg", "share": 0.4, "nitrogen": 0}, "what": "one cell of amorphous Y₀.₆Mg₀.₄O₁.₃", "formula": "Mg19Y28O61", "method": "Quenched from the melt with the learned potential PET-MAD, which also gave the vibrations, and relaxed with its cell in r²SCAN (our DFT code). The gap with vibrations is from one snapshot, so its difference from the gap at rest is noisy. A gap is at Γ. It passes over one filled level for every 20 anions, and up to as many empty ones that are spread over fewer than ten atoms. The optical permittivity is from r²SCAN in VASP.", "check_against_measurements": {"summary": "Barriers for holes were compared with 18 photoemission values from three groups, mostly of simple oxides on GaN. A change of insulator within one group's values was 0.63 eV off, against 1.03 eV for predicting no change, but among the metal oxides alone it was hardly better than predicting no change. Barriers for electrons failed the same check (1.6 eV off, no better than no change), and oxynitrides, the interface's own dipole and the other properties are unchecked.", "properties": {"barrier for holes": {"bar": "missed, with an error in a change of 0.63 eV, where 0.5 was allowed and predicting no change gives 1.03", "least_change_taken_as_resolved": "0.65 eV"}}, "failed": {"barrier for electrons": "an error in a change of 1.63 eV, against a bar of 0.50 and 1.60 for predicting no change"}}, "known_limit": "Against 12 measured cases on GaN and SiC, ten of this method's conduction edges were within about 0.8 eV, as often high as low. MgO's was about 3 eV too low, and that of an oxide of Al and Ti 1.5 eV too high. So a change in the barrier for electrons between insulators was no better than predicting none.", "caveats": ["By our own rule, a cell is partly crystallised if its cations' strongest Bragg peak is over half a perfect crystal's. Glassy ones have 0.15 to 0.4 of it, and some lie between.", "The hybrid's gaps of these glasses can miss those of real films by about 2 eV either way. Silica's is 9.9 eV against a measured 8.9 (Afanas'ev and Stesmans, 2000), and MgO's barriers on GaN are 2.3 eV for holes and 0.1 for electrons, against a measured 1.2 and 2.8 (Supardan and colleagues, 2019)."], "quench_ps": 13.8, "partly_crystallised": false, "density_g_cm3": 4.407, "optical_permittivity_zz": 3.525, "gap_ev": {"r2scan": 4.062, "hse06": 5.013, "dielectric_dependent_pbe0": 6.045, "dielectric_dependent_pbe0_with_vibrations": 5.771}, "cations": {"Mg": {"anions_around": 4.789, "median_bond_angstrom": 2.03}, "Y": {"anions_around": 6.214, "median_bond_angstrom": 2.288}}, "largest_force_left_ev_angstrom": 0.022, "structure_from_learned_potential": {"lattice_angstrom": [[11.402, 0.0, 0.0], [0.0, 11.402, 0.0], [0.0, 0.0, 11.402]], "sites_fractional": [["O", 0.6386, 0.598, 0.9481], ["O", 0.0099, 0.2732, 0.3665], ["O", 0.3187, 0.396, 0.0805], ["Y", 0.3826, 0.1492, 0.3362], ["O", 0.3441, 0.2696, 0.6124], ["O", 0.8461, 0.624, 0.7553], ["Y", 0.2061, 0.5639, 0.8175], ["Y", 0.0743, 0.9429, 0.8742], ["Y", 0.2735, 0.8145, 0.6229], ["O", 0.3488, 0.9398, 0.2846], ["Mg", 0.0294, 0.774, 0.3838], ["O", 0.3956, 0.61, 0.133], ["O", 0.5534, 0.0936, 0.4223], ["Y", 0.5677, 0.6746, 0.4781], ["Y", 0.965, 0.3129, 0.7482], ["O", 0.4379, 0.847, 0.7233], ["Mg", 0.0245, 0.099, 0.3715], ["Y", 0.7938, 0.9697, 0.4818], ["O", 0.548, 0.344, 0.9592], ["O", 0.3611, 0.4203, 0.7955], ["Mg", 0.328, 0.7522, 0.0128], ["Mg", 0.9041, 0.5155, 0.474], ["Mg", 0.0222, 0.0665, 0.6586], ["Y", 0.3253, 0.7292, 0.3019], ["O", 0.3667, 0.6579, 0.5172], ["O", 0.5253, 0.4875, 0.4184], ["Mg", 0.2278, 0.3313, 0.724], ["O", 0.9301, 0.1024, 0.5211], ["O", 0.5598, 0.5994, 0.6654], ["O", 0.1112, 0.3871, 0.8492], ["Mg", 0.5301, 0.9252, 0.3118], ["O", 0.7921, 0.2765, 0.142], ["O", 0.3067, 0.1433, 0.1526], ["O", 0.8568, 0.3598, 0.905], ["Y", 0.6868, 0.1636, 0.2644], ["O", 0.8043, 0.0242, 0.0132], ["Mg", 0.194, 0.5961, 0.4791], ["O", 0.6915, 0.0691, 0.6347], ["O", 0.1991, 0.1216, 0.4339], ["Mg", 0.0643, 0.7142, 0.0868], ["O", 0.3448, 0.9642, 0.523], ["O", 0.8281, 0.032, 0.3001], ["O", 0.0332, 0.3268, 0.0909], ["Y", 0.5349, 0.7137, 0.8218], ["Y", 0.721, 0.497, 0.6686], ["Mg", 0.2208, 0.9539, 0.4025], ["Mg", 0.2325, 0.5391, 0.1337], ["O", 0.9251, 0.9091, 0.7406], ["O", 0.7245, 0.2789, 0.4181], ["O", 0.3417, 0.1752, 0.9142], ["Y", 0.7112, 0.4261, 0.0278], ["O", 0.4333, 0.0875, 0.7104], ["Mg", 0.6885, 0.4435, 0.3655], ["Y", 0.173, 0.309, 0.4735], ["O", 0.2475, 0.9016, 0.9534], ["O", 0.5185, 0.7507, 0.2974], ["Y", 0.8152, 0.714, 0.9259], ["Y", 0.4186, 0.4549, 0.5834], ["O", 0.9741, 0.8202, 0.9895], ["O", 0.6268, 0.8609, 0.4735], ["Y", 0.5671, 0.6889, 0.1194], ["O", 0.5211, 0.2695, 0.2282], ["Y", 0.4276, 0.4383, 0.2587], ["Mg", 0.9982, 0.4579, 0.9827], ["O", 0.2411, 0.5515, 0.31], ["O", 0.5749, 0.0292, 0.1726], ["O", 0.4887, 0.8285, 0.9972], ["O", 0.9682, 0.7451, 0.228], ["O", 0.1379, 0.7185, 0.7275], ["Y", 0.5209, 0.9723, 0.5902], ["O", 0.6494, 0.5227, 0.1983], ["Mg", 0.4214, 0.472, 0.9547], ["Y", 0.2134, 0.97, 0.14], ["O", 0.1723, 0.9842, 0.7033], ["O", 0.3663, 0.6351, 0.8909], ["Y", 0.908, 0.1879, 0.0056], ["O", 0.11, 0.2268, 0.6495], ["O", 0.0775, 0.9632, 0.2795], ["O", 0.5912, 0.3432, 0.6501], ["Y", 0.4028, 0.983, 0.866], ["Y", 0.7684, 0.0102, 0.8069], ["O", 0.8645, 0.4708, 0.3164], ["O", 0.8815, 0.3907, 0.5953], ["Mg", 0.2782, 0.1022, 0.617], ["O", 0.8724, 0.5625, 0.0509], ["Y", 0.483, 0.1822, 0.0602], ["O", 0.3323, 0.3268, 0.3772], ["O", 0.1899, 0.7893, 0.4404], ["O", 0.2164, 0.7678, 0.1464], ["O", 0.9349, 0.1328, 0.8119], ["O", 0.1262, 0.5792, 0.0015], ["Y", 0.9609, 0.737, 0.6472], ["Mg", 0.8812, 0.2615, 0.4804], ["Y", 0.8967, 0.9187, 0.1561], ["Mg", 0.936, 0.3444, 0.2312], ["O", 0.7411, 0.7904, 0.118], ["Mg", 0.6361, 0.9425, 0.0276], ["O", 0.5713, 0.0721, 0.9191], ["Y", 0.4766, 0.2559, 0.7838], ["O", 0.213, 0.4691, 0.6009], ["O", 0.6893, 0.8422, 0.8555], ["O", 0.0753, 0.0769, 0.0271], ["Y", 0.2031, 0.2521, 0.0276], ["Mg", 0.6269, 0.2117, 0.5411], ["O", 0.0247, 0.6256, 0.4912], ["Y", 0.8243, 0.6267, 0.2204], ["O", 0.7398, 0.5727, 0.4912], ["O", 0.9157, 0.8365, 0.4912]]}, "structure_after_r2scan": {"lattice_angstrom": [[11.411, -0.025, 0.088], [-0.025, 11.429, -0.008], [0.088, -0.008, 11.346]], "sites_fractional": [["O", 0.641, 0.5997, 0.9467], ["O", 0.0115, 0.2727, 0.3628], ["O", 0.3161, 0.3932, 0.0853], ["Y", 0.3843, 0.1493, 0.3385], ["O", 0.3442, 0.2692, 0.6159], ["O", 0.8444, 0.6253, 0.7516], ["Y", 0.2063, 0.5654, 0.8174], ["Y", 0.074, 0.9444, 0.8752], ["Y", 0.2761, 0.8151, 0.6248], ["O", 0.3488, 0.9376, 0.2855], ["Mg", 0.0311, 0.7786, 0.3806], ["O", 0.3969, 0.6066, 0.1304], ["O", 0.5541, 0.095, 0.4236], ["Y", 0.5685, 0.675, 0.4783], ["Y", 0.9618, 0.313, 0.7457], ["O", 0.4411, 0.8477, 0.7237], ["Mg", 0.025, 0.0985, 0.3702], ["Y", 0.7948, 0.971, 0.4805], ["O", 0.5458, 0.3461, 0.9599], ["O", 0.3559, 0.4195, 0.7994], ["Mg", 0.3288, 0.751, 0.013], ["Mg", 0.9038, 0.5163, 0.471], ["Mg", 0.0215, 0.0665, 0.6583], ["Y", 0.3262, 0.7281, 0.3054], ["O", 0.3677, 0.6605, 0.5159], ["O", 0.5265, 0.4888, 0.4171], ["Mg", 0.2241, 0.3341, 0.7231], ["O", 0.9302, 0.1041, 0.5215], ["O", 0.5588, 0.5989, 0.6646], ["O", 0.1043, 0.3939, 0.8427], ["Mg", 0.5292, 0.9237, 0.3117], ["O", 0.7906, 0.2768, 0.1413], ["O", 0.3067, 0.1413, 0.1571], ["O", 0.8541, 0.3571, 0.904], ["Y", 0.6861, 0.1626, 0.2639], ["O", 0.8042, 0.0227, 0.0121], ["Mg", 0.1916, 0.5975, 0.4821], ["O", 0.6927, 0.07, 0.6345], ["O", 0.2001, 0.1224, 0.4334], ["Mg", 0.0659, 0.7133, 0.0856], ["O", 0.3465, 0.9655, 0.5237], ["O", 0.832, 0.0355, 0.2983], ["O", 0.0318, 0.3255, 0.0876], ["Y", 0.5369, 0.7138, 0.8215], ["Y", 0.7193, 0.4973, 0.6669], ["Mg", 0.221, 0.9538, 0.4058], ["Mg", 0.2319, 0.5379, 0.1375], ["O", 0.9253, 0.9095, 0.7408], ["O", 0.7254, 0.2787, 0.4164], ["O", 0.3415, 0.1733, 0.9187], ["Y", 0.7112, 0.4264, 0.0262], ["O", 0.4328, 0.0882, 0.7118], ["Mg", 0.6894, 0.4433, 0.364], ["Y", 0.1721, 0.3098, 0.4724], ["O", 0.2474, 0.9008, 0.9535], ["O", 0.5184, 0.7494, 0.2968], ["Y", 0.8159, 0.7144, 0.924], ["Y", 0.4173, 0.453, 0.5786], ["O", 0.9762, 0.8182, 0.988], ["O", 0.6276, 0.862, 0.4712], ["Y", 0.5682, 0.6883, 0.1187], ["O", 0.5216, 0.269, 0.2288], ["Y", 0.4293, 0.4381, 0.2586], ["Mg", 0.9986, 0.4574, 0.9804], ["O", 0.2413, 0.55, 0.3132], ["O", 0.5744, 0.029, 0.1741], ["O", 0.4888, 0.8278, 0.9988], ["O", 0.9672, 0.7453, 0.2264], ["O", 0.1378, 0.7175, 0.7257], ["Y", 0.5222, 0.9739, 0.5904], ["O", 0.6497, 0.5228, 0.1968], ["Mg", 0.4178, 0.4727, 0.9575], ["Y", 0.2142, 0.9665, 0.1428], ["O", 0.1709, 0.9842, 0.7024], ["O", 0.3672, 0.6362, 0.8888], ["Y", 0.9074, 0.1876, 0.0055], ["O", 0.1092, 0.2274, 0.6488], ["O", 0.0793, 0.9583, 0.2853], ["O", 0.59, 0.3438, 0.6495], ["Y", 0.4046, 0.9833, 0.8674], ["Y", 0.7689, 0.0105, 0.8073], ["O", 0.8655, 0.4714, 0.3128], ["O", 0.8802, 0.3906, 0.5924], ["Mg", 0.2777, 0.1032, 0.6183], ["O", 0.8725, 0.5627, 0.0476], ["Y", 0.4834, 0.1832, 0.0603], ["O", 0.3372, 0.3282, 0.3835], ["O", 0.1893, 0.7897, 0.4448], ["O", 0.2168, 0.7655, 0.1491], ["O", 0.937, 0.1323, 0.8135], ["O", 0.1288, 0.5767, 0.0043], ["Y", 0.9622, 0.7385, 0.6448], ["Mg", 0.8811, 0.2616, 0.4776], ["Y", 0.8974, 0.9185, 0.1532], ["Mg", 0.9347, 0.3433, 0.2293], ["O", 0.742, 0.7903, 0.1172], ["Mg", 0.6357, 0.9421, 0.0284], ["O", 0.5716, 0.0715, 0.9203], ["Y", 0.472, 0.2586, 0.7842], ["O", 0.2131, 0.4687, 0.5995], ["O", 0.6898, 0.8424, 0.8551], ["O", 0.0714, 0.0726, 0.0348], ["Y", 0.2037, 0.2483, 0.0355], ["Mg", 0.6279, 0.2125, 0.5418], ["O", 0.023, 0.6268, 0.49], ["Y", 0.8241, 0.6271, 0.2188], ["O", 0.7394, 0.5727, 0.4894], ["O", 0.9146, 0.838, 0.4897]]}, "run_times": ["r²SCAN and HSE06 on the channel's crystal in our DFT code (8 atoms): 8 s on 16 vCPUs (Intel Xeon).", "melt, quench and vibrations of the glass with PET-MAD, 6 runs (108 atoms): 1,832 to 1,926 s each on 4 vCPUs (AMD EPYC).", "r²SCAN relaxation of the glass in our DFT code, 6 runs (108 atoms): 109 to 269 s each on 16 vCPUs (AMD EPYC, Intel Xeon).", "levels of the glass in our DFT code, once with HSE06 and twice with dielectric-dependent PBE0, 6 runs (108 atoms): 342 to 834 s each on 16 vCPUs (AMD EPYC, Intel Xeon).", "melt and quench of the insulator on the channel with PET-MAD, 10 runs (279 atoms): 917 to 1,557 s each on 16 vCPUs (AMD EPYC, Intel Xeon).", "r²SCAN relaxation of the stack in our DFT code, 10 runs (375 atoms): 253 to 888 s each on 16 vCPUs (AMD EPYC, Intel Xeon)."]}